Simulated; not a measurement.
{"formula": "Zr2InBi2", "space_group": "P4/mbm", "property": "electric field gradients and quadrupole couplings", "method": {"name": "r²SCAN+rVV10", "program": "dft", "known_error": "In our tests on 74 crystals, 83 quadrupole couplings of various elements lay typically 10% from the measured ones, and within 25% four times in five, though small ones can be far off."}, "notes": ["The gradients are for atoms at rest. Vzz is the tensor's principal value of largest size. A coupling is the size of eQVzz/h, for the isotope's tabulated quadrupole moment Q (Stone, IAEA, INDC(NDS)-0833, 2021, and for Bi arXiv:2503.19488). The gradients are calculated with harder PAW data than usual, which can change the gradients at elements other than Bi by about a tenth.", "Spin–orbit coupling is left out, which can move the gradients at and beside In and Bi. In our tests it moved some heavy elements' by next to nothing, and Bi's in Bi₂Se₃ by over half."], "caution": "Some of these results are doubtful; see the notes after them.", "structure": {"cell": {"a": 7.94, "c": 3.985}, "sites": [["Zr", "4g", 0.1459, 0.6459, 0], ["In", "2a", 0, 0, 0], ["Bi", "4h", 0.3466, 0.8466, 0.5]], "relaxed_in": "r²SCAN+rVV10", "starting_structure": "a calculated one from the Alexandria database"}, "values": {"sites": {"Zr": {"Vzz_1e21_V_per_m2": -4.31, "asymmetry": 0.5, "isotope": "91Zr", "quadrupole_coupling_size_MHz": 18.3, "highest_NQR_line_MHz": 5.27}, "In": {"Vzz_1e21_V_per_m2": 34.8, "asymmetry": 0.0, "isotope": "115In", "quadrupole_coupling_size_MHz": 650, "highest_NQR_line_MHz": 108}, "Bi": {"Vzz_1e21_V_per_m2": 27.3, "asymmetry": 0.13, "Vzz_axis": "at right angles to c", "isotope": "209Bi", "quadrupole_coupling_size_MHz": 279, "highest_NQR_line_MHz": 46.4}}}, "ground_state": {"method": "r²SCAN+rVV10", "program": "dft", "energy_above_hull_meV_per_atom": 105, "magnetic_order": "none"}, "notes_on_the_results": {"notes": ["Among the atoms of Bi, Vzz lies along 2 different directions.", "By Löwdin's projections, Bi's p orbital along the axis of Vzz holds 1.12 electrons, and the two across it 1.19 each on average. These counts move charge from anions to cations, so they compare only between sites with like neighbours, and to about 0.03 electron. In our tests an imbalance of under 0.2 electron followed the gradient poorly.", "At Zr and In, a coarser mesh of k-points may change the gradient by up to a quarter, or by 0.04 × 10²¹ V/m² where it is small."]}, "run_times": {"this_property": ["r²SCAN+rVV10 single point with electric field gradients, 2 runs (10 atoms, 800 eV cutoff): 40 s (704 k-points) and 92 s (1,584 k-points) on 16 vCPUs (Intel Xeon).", "r²SCAN+rVV10 single point (10 atoms, 350 k-points): 18 s on 4 vCPUs (AMD EPYC).", "Together these used 36 vCPU-minutes."]}}